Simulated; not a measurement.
{"formula": "Y12Cu6Ga", "space_group": "Im-3", "property": "plasma frequency and Fermi velocity", "method": {"name": "r²SCAN", "program": "The DFT code and BoltzTraP2 26.3.1", "known_error": "In our tests on 28 metals, its plasma frequencies missed the measured ones by 13% in the median and were mostly too high, most of all in the magnets Fe and FeSn, at 1.7 and 2.6 times the measured."}, "notes": ["BoltzTraP2 interpolated the bands from 213 irreducible k-points. The sums over the Fermi surface are at 300 K, without spin–orbit coupling. The plasma frequency is Drude's, unscreened. All electrons are taken to have one mean free path λ, which isn't calculated. Correlations that make electrons heavier are left out."], "structure": {"cell": {"a": 9.83}, "sites": [["Y", "24g", 0, 0.1873, 0.2974], ["Cu", "12e", 0.1235, 0, 0.5], ["Ga", "2a", 0, 0, 0]], "relaxed_in": "r²SCAN", "starting_structure": "a calculated one from the Alexandria database"}, "values": {"plasma_frequency_eV": 1.59, "rms_fermi_velocity_1e5_m_per_s": 2.4, "resistivity_times_mean_free_path_1e-16_ohm_m2": 50.0}, "ground_state": {"method": "r²SCAN", "program": "dft", "energy_above_hull_meV_per_atom": 23, "magnetic_order": "none"}, "notes_on_the_results": {"notes": ["On their own k-mesh, these sums have 0.42 states per eV and atom at the Fermi level."]}, "run_times": {"this_property": ["r²SCAN single point with band energies, 7 runs (19 atoms, 5×5×5 k-mesh): from 7 s (bands at 35 k-points) to 58 s (bands at 320 k-points) on 16 vCPUs, summing to 2.9 min.", "BoltzTraP2, band interpolation and Boltzmann transport, 4 runs (19 atoms, 12 bands): from 3 s (18 irreducible k-points) to 6 s (213 irreducible k-points) on 4 vCPUs, summing to 16 s.", "Together these used 48 vCPU-minutes."]}}